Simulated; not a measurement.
{"formula": "BaPtIrO6", "space_group": "P312", "property": "refractive index and optical absorption", "method": {"name": "r²SCAN by independent particles, moved to HSE06's gap, without excitons, local fields, phonons or spin–orbit coupling", "program": "dft", "known_error": "We have no test on magnets, and in our tests on 54 other crystals with direct gaps over 1.2 eV, it missed the refractive index measured below the gap by 3% on average."}, "notes": ["Spin–orbit coupling, which is left out, may change the gap and this spectrum.", "The onsets share the error of HSE06's gap. In our one test on a magnet of a 4d or 5d metal HSE06's gap was about 2 eV wider than the measured one, and in 44 magnetic insulators of 3d metals it missed by 0.7 eV on average.", "The remaining notes are on the crystal's structure and ground state.", "The magnetic orders were compared without spin–orbit coupling, which is strong on Ir, and can change which is lowest.", "r²SCAN can choose the wrong magnetic order, or give one to a crystal that really has none."], "caution": "Some of these results are doubtful; see the notes after them.", "structure": {"cell": {"a": 5.268, "c": 5.739}, "sites": [["Ba", "1a", 0, 0, 0], ["Pt", "1d", "1/3", "2/3", 0.5], ["Ir", "1f", "2/3", "1/3", 0.5], ["O", "6l", 0.377, 0.0083, 0.6852]], "relaxed_in": "r²SCAN", "starting_structure": "a calculated one from the Alexandria database"}, "values": {"refractive_index_at_long_wavelengths": 2.67, "electronic_permittivity": 7.11, "refractive_index_at_589_nm": 3.45, "refractive_index_at_589_nm_by_polarisation": {"across c": 4.04, "along c": 1.75}, "birefringence_at_long_wavelengths": 0.471, "birefringence_at_589_nm": 2.29, "abbe_number": null, "onset_of_direct_absorption_at_1_per_μm_eV": 1.51, "onset_above_band_gap_eV": 0.2, "onset_of_direct_absorption_at_10_per_μm_eV": 1.83, "direct_absorption_at_589_nm_per_μm": 60, "efficiency_of_an_ideal_solar_cell_0.5_μm_thick_by_direct_absorption_percent": 24.5}, "ground_state": {"method": "r²SCAN", "program": "dft", "energy_above_hull_meV_per_atom": 17, "magnetic_order": "antiferromagnetic"}, "notes_on_the_results": {"notes": ["Every transition is moved up by 0.93 eV, which makes the least direct gap 1.51 eV, as in HSE06. The band gap in HSE06 is 1.31 eV, and without phonons nothing is absorbed between the two.", "The transition across r²SCAN's least direct gap is forbidden or nearly so: its Kane energy 2|p|²/m is under 0.01 eV. No transition at that point up to 3.0 eV higher has a mean Kane energy of 1 eV.", "Up to 9 eV, the mean ε₂, smoothed, has 5 peaks, of which the lowest in energy and the most prominent are 15 at 2.1 eV, 4.1 at 4.1 eV, 5.5 at 6.3 eV and 8.9 at 7.7 eV.", "Light of 589 nm lies above the direct gap, so the index there is the real part of a complex one, which we haven't tested and which can change fast with the wavelength. The mean index doesn't rise from 656 nm to 486, where it is 3.99 and 1.25, so it has no Abbe number.", "Sunlight (AM1.5G) offers 35.7 mA/cm² above the band gap of 1.31 eV, of which a film 500 nm thick on a mirror, with no reflection at its front, absorbs 26.5 by direct transitions. With only the radiative loss of a perfect absorber with that gap, a film's efficiency would be 24.5%. That is as uncertain as the absorption near the edge.", "The shift exceeds the gap that it corrects, so the strength of the absorption near the edge is uncertain. Where that absorption is strong, the index is uncertain too, even at long wavelengths. In a magnet one shift for all transitions is crude, and those within an ion's own shell, which colour many such crystals, are missing. If p, d or f levels of Pt and Ir form a band edge, spin–orbit coupling mixes them, which can brighten a weak or forbidden transition, though not one that parity forbids.", "HSE06 can hold up moments and open a false gap in a compound of a 4d or 5d metal that is really a metal, as many ruthenates and molybdates are.", "The remaining notes are on the crystal's structure and ground state.", "Without a U, the gap in r²SCAN of a compound with moments on an open d shell can be several times too narrow."]}, "run_times": {"this_property": ["HSE06 single point with band energies (18 atoms, 32 k-points, bands at 4 k-points, spin-polarised): 90 s on 16 vCPUs (AMD EPYC).", "r²SCAN single point with independent-particle optics, 2 runs (18 atoms, 196 k-points, spin-polarised): 28 s (1 k-point for the optics, 54 empty bands) and 14 min (88 empty bands) on 16 vCPUs (AMD EPYC).", "Together these used 4.1 vCPU-hours."]}}